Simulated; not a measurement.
{"property": "core-level binding energies and their shifts (XPS)", "surface": "GaN(10-10), with one F on each top Ga and one H on each top N", "species": "Hf(NMe2)4 (tetrakis(dimethylamido)hafnium), after a reaction on the surface. It has become C8H25HfN4 (with H from the slab, bonded to the surface's F). Within the slab 1 N–H bond opened.", "structure_from": "r²SCAN+rVV10 in our DFT code relaxed it, after a search with a learned potential. That search was for the whole adsorbate and met this product on the way, so other products may lie lower, and the barrier to it wasn't calculated. In that functional it lies at -2.41 eV from the clean slab and the free adsorbate.", "series": ["Core levels of the products of the adsorption of Hf(NMe2)4 on GaN(10-10), changing how the surface is ended"], "slab": "The slab was cut from the bulk crystal, with 4 bilayers and the same ending on its back. That and the lowest 2 bilayers are held. The best arrangements from annealing with the learned potential PET-MAD-S were at most 0.01 eV lower in DFT. Here its cell has 48 Ga, 52 N, 12 F, 36 H, Hf and 8 C in all, on 0.99 nm², which makes 1.01 of the added species per nm².", "definition": "A binding energy is the energy that takes one electron out of that atom's core shell, with the other electrons relaxed and the nuclei held, as in the main line of an X-ray photoelectron spectrum (XPS). It counts from the clean face's vacuum level, with the substrate's own lines held where they are on the clean face, as spectra are aligned in practice. A measured spectrum counts from the sample's Fermi level, and so lies several eV lower, so it's the distances between the lines here, the substrate's included, that compare with one. A shift is this line less the other, so that a positive one is a higher binding energy. Its initial-state part is the change in the depth of the shell's Kohn–Sham level without a hole, and its final-state part is the rest, which is negative where the hole is better screened. Satellites, multiplets and vibrations are left out.", "method": "Plane-wave PAW DFT in VASP 6.6.1, in r²SCAN, HSE06 and PBEsol, all on that one structure, with a cutoff of 450 eV, real-space projectors, Gaussian smearing of 0.05 eV, the Γ point, and the Coulomb kernel cut off across the vacuum. The PAW files are Ga_d, N_GW, F, H, Hf_sv_GW and C. Each energy is the difference of two self-consistent total energies, with and without the hole (ΔSCF). The hole is spherical and has no spin, and the rest of the core is frozen. The runs have no spin. The electron leaves the slab. Our own classical correction turns the thin slab, with a hole in every cell, into a thick solid with one hole. It treats the hole as a charge in a layered dielectric (after Komsa and Pasquarello, Phys. Rev. Lett. 110, 095505, 2013), whose permittivity is the slab's own answer to a field in r²SCAN. With a hole the bands' fillings are held, with few or no empty bands, so VASP's warnings of too few bands and of their order are expected. The energy is minimised until a step gains under 3 meV, or for at most 16 steps (twice, if those still gain over 30), in PBEsol from the ground state's orbitals, and then in each other functional from the last one's. That aims at the state which grows out of the ground state, though where the hole pulls an empty level down, electrons can drift into it. Charges are Bader's, from critic2, and count the hole's own. They're only a rough guide to a shift, since a hole makes its atom's basin swell, and the border between two atoms of one element moves easily. So a species' gain of Bader electrons overstates what the hole draws from the slab, most of all where its atom is bonded to the surface. A bond here is a distance within about 0.4 Å of the sum of two covalent radii.", "scale": "The calculation gives only differences, so each functional is made to match one measured line of each element, which no shift depends on: Hf 4f7/2 at 14.2 eV from the Fermi level in hafnium (as given by the X-Ray Data Booklet), with HSE06 made to match r²SCAN on HfCl4 gas instead; N 1s at 405.52 eV in NH3 gas (as given by Jana and Herbert, 2023); C 1s at 290.84 eV in CH4 gas (as given by Wang and Chong, 2025); F 1s at 694.31 eV in HF gas (as given by Beach, 1985); Ga 2p3/2 at 1116.4 eV from the Fermi level in gallium (as given by the X-Ray Data Booklet), with HSE06 made to match r²SCAN on GaMe3 gas instead. ", "known_errors": "Our lab check was on OH, water and small molecules on oxides, half of them on TiO₂. r²SCAN missed 14 measured shifts between two lines of one element in one sample by 0.30 eV on average, or 11% of their mean size (HSE06 by 0.31 eV and PBEsol by 0.29 eV), and by 1.1 at most, and had the right sign in 14 of the 14 of 0.2 eV or more. It missed 4 distances between lines of unlike elements by 0.34 eV on average, or 0.16% (HSE06 by 0.26 eV and PBEsol by 0.53 eV), and by 0.5 at most. That met our own marks. It had no case like this one, with such a species on this sort of substrate, so these values' errors may be larger. A transition metal's own line in a compound is less sure: r²SCAN missed 6 measured shifts of Ti, Cr, Fe and Co between gases by 0.45 eV on average, or 18% (HSE06 by 0.30 eV). The scale of Hf and Ga is set in a metallic crystal, and carries over to other materials less well. On such scales r²SCAN's binding energies of gases were off from measurements by -0.1 to +0.1 eV for Sn, -1.2 to -0.3 eV for Ti, -1.1 to -0.3 eV for Cr, +0.3 to +0.4 eV for Fe and +0.2 to +0.9 eV for Co (at most 0.3%), and no other element was tested. A distance between such a line and another element's has that error too, and shifts between like compounds should be surer. On the molecules by which we chose the PAW files, r²SCAN's shifts differed on average from those of all-electron PySCF, whose whole core relaxes, by 0.04 eV for Hf (2%; 3 molecules; 0.25 eV in the final-state part alone), 0.04 eV for N (1%; 8 molecules; 0.02 eV in the final-state part alone), 0.05 eV for C (1%; 10 molecules; 0.03 eV in the final-state part alone), 0.03 eV for F (3%; 8 molecules; 0.01 eV in the final-state part alone) and 0.04 eV for Ga (2%; 4 molecules; 0.29 eV in the final-state part alone). In tests on a few insulators and semiconductors, a line moved by 0.03 eV on average and 0.16 at most with the holes twice as far apart, at the same coverage (21 holes, in PBEsol); by 0.03 eV on average and 0.10 at most with a thicker slab (9 holes, in PBEsol); by 0.01 eV on average and 0.08 at most with a finer k-mesh (15 holes, in PBEsol); by 0.03 eV on average and 0.13 at most with a cutoff of 600 eV and exact projectors (9 holes, in r²SCAN). Between our thin slabs of one compound, the distance of the substrate's own lines from each other varies by up to about 0.4 eV (0.7 in SrTiO₃). No shift of a surface species from a free molecule was checked against measurements, and such a one also has the error of the face's vacuum level. The lines are for this coverage, and include the field of the species in the other cells. In three PBEsol tests outside metals, a quarter of the coverage moved a line by 0.14 to 0.37 eV, or 14 to 27% of the species' change to the vacuum level. A line also depends on its structure: bonds 0.02 Å shorter moved one molecule's Hf 4f by 0.22 eV.", "substrate": {"about": "Its own lines are of a hole on one atom near the clean slab's middle, which is only 6 Å under its outermost atoms, moved by their initial-state shifts to the mean of that element's atoms there.", "binding_energy_eV": {"Ga 2p3/2": {"r²SCAN": 1123.67, "HSE06": 1123.79, "PBEsol": 1123.42}, "N 1s": {"r²SCAN": 403.72, "HSE06": 403.88, "PBEsol": 403.84}}, "electronic_permittivity_in_the_slab's_middle_in_r²SCAN": 5.3, "change_of_the_vacuum_level_from_the_clean_face's_in_r²SCAN_eV": -1.46}, "lines": [{"line": "Hf 4f7/2", "atom": "Hf1", "which_is": "Hf in C8H25HfN4, bonded to 4 N, and to 2 F of the surface", "atoms_like_it_with_itself": 1, "bond_lengths_ang": {"N": [2.02, 2.04, 2.1, 2.43], "surface F": [2.24, 2.28]}, "height_over_the_clean_face's_outermost_heavy_atom_ang": 1.8, "binding_energy_eV": {"r²SCAN": 21.84, "HSE06": 21.89, "PBEsol": 21.46}, "shifts": [{"from": "free Hf(NMe2)4's Hf bonded to 4 N", "eV": {"r²SCAN": 1.64, "HSE06": 1.7, "PBEsol": 1.54}, "initial-state_part_in_r²SCAN_eV": 2.44, "final-state_part_in_r²SCAN_eV": -0.8}], "in_r²SCAN": {"bader_charge_without_and_with_the_hole_e": [2.47, 2.5], "species'_gain_of_bader_electrons_with_the_hole": 0.14, "correction_for_the_hole's_images_already_included_eV": 4.13}}, {"line": "N 1s", "atom": "N2", "which_is": "N in C8H25HfN4, bonded to H, 2 C and Hf", "atoms_like_it_with_itself": 1, "bond_lengths_ang": {"H": [1.03], "C": [1.47, 1.48], "Hf": [2.43]}, "hydrogen_bonds": ["donated to N, 2.06 Å from the H"], "height_over_the_clean_face's_outermost_heavy_atom_ang": 1.3, "binding_energy_eV": {"r²SCAN": 405.4, "HSE06": 405.52, "PBEsol": 405.38}, "shifts": [{"from": "the substrate's own line", "eV": {"r²SCAN": 1.68, "HSE06": 1.64, "PBEsol": 1.54}, "initial-state_part_in_r²SCAN_eV": 0.05, "final-state_part_in_r²SCAN_eV": 1.63}, {"from": "free Hf(NMe2)4's N bonded to 2 C and Hf", "eV": {"r²SCAN": 2.44, "HSE06": 2.52, "PBEsol": 2.25}, "initial-state_part_in_r²SCAN_eV": 3.0, "final-state_part_in_r²SCAN_eV": -0.56}], "in_r²SCAN": {"bader_charge_without_and_with_the_hole_e": [-1.22, -1.22], "species'_gain_of_bader_electrons_with_the_hole": 0.11, "correction_for_the_hole's_images_already_included_eV": 3.97}}, {"line": "C 1s", "atom": "C3", "which_is": "C in C8H25HfN4, bonded to 3 H and N", "atoms_like_it_with_itself": 8, "bond_lengths_ang": {"H": [1.09, 1.1, 1.1], "N": [1.45]}, "height_over_the_clean_face's_outermost_heavy_atom_ang": 2.9, "binding_energy_eV": {"r²SCAN": 291.34, "HSE06": 291.4, "PBEsol": 291.27}, "shifts": [{"from": "free Hf(NMe2)4's C bonded to 3 H and N (the mean of 8 such atoms, at 290.92 eV in r²SCAN, which lie from 290.85 to 290.98)", "eV": {"r²SCAN": 0.42, "HSE06": 0.46, "PBEsol": 0.38}, "initial-state_part_in_r²SCAN_eV": 1.33, "final-state_part_in_r²SCAN_eV": -0.91}], "in_r²SCAN": {"bader_charge_without_and_with_the_hole_e": [0.35, -0.75], "species'_gain_of_bader_electrons_with_the_hole": 0.09, "range_of_the_like_atoms'_initial-state_shifts_from_this_one_eV": [-0.41, 0.35], "correction_for_the_hole's_images_already_included_eV": 4.18}}, {"line": "N 1s", "atom": "N4", "which_is": "N in C8H25HfN4, bonded to 2 C and Hf", "atoms_like_it_with_itself": 3, "bond_lengths_ang": {"C": [1.45, 1.45], "Hf": [2.04]}, "height_over_the_clean_face's_outermost_heavy_atom_ang": 3.2, "binding_energy_eV": {"r²SCAN": 403.61, "HSE06": 403.7, "PBEsol": 403.74}, "shifts": [{"from": "the substrate's own line", "eV": {"r²SCAN": -0.1, "HSE06": -0.17, "PBEsol": -0.09}, "initial-state_part_in_r²SCAN_eV": -1.43, "final-state_part_in_r²SCAN_eV": 1.33}, {"from": "free Hf(NMe2)4's N bonded to 2 C and Hf", "eV": {"r²SCAN": 0.65, "HSE06": 0.7, "PBEsol": 0.61}, "initial-state_part_in_r²SCAN_eV": 1.52, "final-state_part_in_r²SCAN_eV": -0.87}], "in_r²SCAN": {"bader_charge_without_and_with_the_hole_e": [-1.28, -1.2], "species'_gain_of_bader_electrons_with_the_hole": 0.11, "range_of_the_like_atoms'_initial-state_shifts_from_this_one_eV": [-0.25, 0.1], "correction_for_the_hole's_images_already_included_eV": 4.21}}, {"line": "F 1s", "atom": "F5", "which_is": "surface F bonded to Ga, and to Hf of the species", "atoms_like_it_with_itself": 2, "bond_lengths_ang": {"Ga": [1.84], "species Hf": [2.24]}, "height_over_the_clean_face's_outermost_heavy_atom_ang": 0.2, "binding_energy_eV": {"r²SCAN": 691.88, "HSE06": 691.87, "PBEsol": 691.7}, "in_r²SCAN": {"bader_charge_without_and_with_the_hole_e": [-0.78, -0.03], "range_of_the_like_atoms'_initial-state_shifts_from_this_one_eV": [0.0, 0.15], "correction_for_the_hole's_images_already_included_eV": 3.84}}, {"line": "N 1s", "atom": "N6", "which_is": "surface N bonded to 3 Ga", "atoms_like_it_with_itself": 1, "bond_lengths_ang": {"Ga": [1.87, 1.87, 1.87]}, "hydrogen_bonds": ["accepted from N, 2.06 Å from the H"], "height_over_the_clean_face's_outermost_heavy_atom_ang": -1.6, "binding_energy_eV": {"r²SCAN": 402.75, "HSE06": 402.89, "PBEsol": 402.91}, "shifts": [{"from": "the substrate's own line", "eV": {"r²SCAN": -0.96, "HSE06": -0.98, "PBEsol": -0.93}, "initial-state_part_in_r²SCAN_eV": -1.13, "final-state_part_in_r²SCAN_eV": 0.17}], "in_r²SCAN": {"bader_charge_without_and_with_the_hole_e": [-1.57, -1.3], "correction_for_the_hole's_images_already_included_eV": 3.61}}], "agreement_of_the_functionals": {"shifts_whose_sign_they_agree_on": 6, "shifts_whose_sign_they_disagree_on": 0, "other_shifts_within_0.1_eV_of_zero_in_one_or_more": 1, "their_mean_span": "0.13 eV, or 11% of the shifts' mean size"}, "clean_face's_top_atoms'_binding_energies_in_r²SCAN_eV": ["F bonded to Ga, 0.0 Å deep: 690.48", "N bonded to H and 3 Ga, 1.6 Å deep: 404.74", "N bonded to 4 Ga, 2.5 Å deep: 403.87"], "structure": {"about": "In Å, with z along the outward normal. The atoms with lines are numbered, and the rest of the species and the slab's nearest atoms follow.", "cell_ang": [[10.845, 0.0, 0.0], [-4.937, 9.095, 0.0], [0.0, 0.0, 28.0]], "atoms": ["Hf1 0.00 0.00 0.00", "N2 1.79 -1.54 -0.54", "C3 -1.83 -2.29 1.01", "N4 -0.73 -1.38 1.30", "F5 1.21 0.82 -1.69", "N6 2.78 -1.69 -3.43", "H 1.93 -1.54 -1.56", "C -3.04 0.70 -0.29", "N -1.68 1.22 -0.33", "C -1.66 2.58 0.22", "H -3.39 0.56 0.75", "H -3.75 1.38 -0.76", "H -3.11 -0.28 -0.78", "H -2.33 3.23 -0.35", "H -0.66 3.00 0.17", "H -1.99 2.60 1.27", "C -0.15 -1.71 2.59", "H 0.13 -2.77 2.65", "H 0.75 -1.12 2.78", "H -0.85 -1.51 3.42", "H -2.26 -2.10 0.02", "H -2.64 -2.20 1.75", "H -1.49 -3.34 1.03", "C 1.54 -2.94 -0.14", "C 3.11 -1.11 -0.03", "H 0.56 -3.27 -0.48", "H 1.56 -3.01 0.95", "H 2.31 -3.61 -0.55", "H 3.07 -1.01 1.06", "H 3.89 -1.84 -0.29", "H 3.37 -0.14 -0.45", "C 2.22 2.08 0.91", "N 1.08 1.23 1.19", "C 0.51 1.55 2.49", "H 2.63 1.89 -0.07", "H 1.94 3.15 0.97", "H 3.02 1.93 1.65", "H -0.41 0.99 2.68", "H 1.22 1.32 3.31", "H 0.27 2.62 2.56", "Ga 1.24 1.18 -3.50", "Ga 3.83 -0.39 -4.28", "Ga 1.15 -1.85 -4.32", "Ga 3.69 -3.33 -3.45", "H -2.52 1.61 -2.46", "F -3.84 3.57 -1.83", "H -0.14 -2.92 -2.52", "F -0.90 -1.01 -1.83", "F 4.14 -4.09 -1.88", "F 4.29 1.99 -1.81", "F -3.88 -2.45 -1.81", "H 5.42 0.14 -2.48", "H 0.14 3.18 -2.52", "N 0.33 2.87 -3.48", "N -2.44 1.33 -3.44", "N 0.17 -0.16 -4.37", "N 0.01 -3.21 -3.49", "Ga -1.51 -0.35 -3.48", "N 2.62 -4.70 -4.36", "N 4.19 -0.89 -6.16", "N 1.38 -2.43 -6.18", "N 5.43 -3.17 -4.35", "N 2.94 1.35 -4.34", "N 5.59 -0.18 -3.44"]}, "run_times": ["the ground state of a slab in VASP, in PBEsol and then r²SCAN and then HSE06, with its answer to a field (157 atoms): 3,064 s on 16 vCPUs (AMD EPYC).", "a core hole of a slab in VASP, in PBEsol and then r²SCAN and then HSE06, 6 runs (157 atoms): 1,419 to 2,195 s each on 16 vCPUs (AMD EPYC, Intel Xeon)."]}